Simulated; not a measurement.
{"formula": "MgCr3O(PO4)3", "space_group": "P2_1/m", "property": "relaxed structure and formation energy", "method": {"name": "r²SCAN+U (U = 1 eV on Cr)", "program": "dft", "known_error": "On oxides and halides with a U in our tests, it missed measured formation enthalpies by 0.03 eV per atom and volumes by 1% on average. Its competing phases and elements may have used any of our builds. Put on one zero, their energies agreed within 0.13 meV per atom in nine of ten, but about one magnetic run in fifty ended in another state."}, "notes": ["The hull is built from a list of measured and predicted phases of these elements, in the same method. Most of those were relaxed by a learned potential and then loosely by DFT, which in a few left the potential's cell as it was.", "The energies of the metals with a U, and of O₂, F₂ and Cl₂, each have a shift that is fitted to measured formation enthalpies.", "A label such as Cr1 counts that element's sites, in the structure's order.", "The formation energy is relative to hcp Mg, Cr's fitted energy, black P (measured enthalpies usually start from red P or else from white P, which lies higher) and O₂'s fitted energy.", "Our list of phases has no other structure of this formula, so none was compared.", "In our tests on oxides, the gap in r²SCAN with a U missed measured ones by 0.5 eV on average, and was about as often too wide as too narrow.", "r²SCAN+U can choose the wrong magnetic order, or give one to a crystal that really has none."], "caution": "Some of these results are doubtful; see the notes after them.", "structure": {"cell": {"a": 7.313, "b": 6.228, "c": 10.206, "beta": 100.24}, "sites": [["Mg", "2e", 0.3683, 0.25, 0.8378], ["Cr", "2a", 0, 0, 0], ["Cr", "2e", 0.3622, 0.25, 0.2016], ["Cr", "2e", 0.7677, 0.25, 0.4417], ["P", "2e", 0.2132, 0.25, 0.4871], ["P", "2e", 0.6885, 0.25, 0.1167], ["P", "2e", 0.7284, 0.25, 0.767], ["O", "2e", 0.0135, 0.25, 0.4088], ["O", "2e", 0.1206, 0.25, 0.0981], ["O", "2e", 0.3464, 0.25, 0.3869], ["O", "2e", 0.4911, 0.25, 0.0328], ["O", "2e", 0.6428, 0.25, 0.2577], ["O", "2e", 0.7892, 0.25, 0.6345], ["O", "2e", 0.9062, 0.25, 0.8785], ["O", "4f", 0.2111, 0.5377, 0.901], ["O", "4f", 0.2552, 0.0578, 0.582], ["O", "4f", 0.3965, 0.5627, 0.2056]], "relaxed_in": "r²SCAN+U (U = 1 eV on Cr)", "before_relaxation": {"source": "a guess, made by putting other elements into a known structure and scaling its cell", "space_group": "P2_1/m", "cell": {"a": 7.559, "b": 6.348, "c": 10.308, "beta": 100.25}, "sites": [["Mg", "2e", 0.3422, 0.25, 0.8046], ["Cr", "2a", 0, 0, 0], ["Cr", "2e", 0.3587, 0.25, 0.2003], ["Cr", "2e", 0.7753, 0.25, 0.4395], ["P", "2e", 0.2097, 0.25, 0.4857], ["P", "2e", 0.6865, 0.25, 0.1131], ["P", "2e", 0.7402, 0.25, 0.764], ["O", "2e", 0.0165, 0.25, 0.4075], ["O", "2e", 0.1228, 0.25, 0.0947], ["O", "2e", 0.3401, 0.25, 0.3883], ["O", "2e", 0.4921, 0.25, 0.0348], ["O", "2e", 0.6438, 0.25, 0.2566], ["O", "2e", 0.797, 0.25, 0.6305], ["O", "2e", 0.9161, 0.25, 0.8731], ["O", "4f", 0.2095, 0.5471, 0.9052], ["O", "4f", 0.2481, 0.0607, 0.583], ["O", "4f", 0.3785, 0.5621, 0.2114]]}}, "values": {"formation_energy_eV_per_atom": -2.503, "energy_above_hull_meV_per_atom": 66, "band_gap_eV": 1.83, "gap_is_direct": true, "least_direct_gap_eV": 1.83, "density_g_per_cm3": 3.49, "volume_Å3_per_atom": 11.43, "magnetic_order": "ferrimagnetic", "kind_of_order_is_decided_in_this_method": false, "net_moment_μB_per_formula_unit": 3.0, "dimensions_of_bonding": 3, "is_polar": false, "nearest_neighbours_Å": {"P–O": 1.5, "Cr–O": 1.89, "Mg–O": 2.03}, "neighbours": {"Mg": "7 O (5 at 2.03 to 2.28 and 2 at 2.86 Å) [2 more O at 3.26 Å]", "Cr1": "6 O (2 at 1.97, 2 at 2.00 and 2 at 2.03 Å) [CrO₆ octahedron, angles 77 to 103°]", "Cr2": "6 O at 1.89 to 2.11 Å [CrO₆ octahedron, uneven bonds, angles 70 to 110°]", "Cr3": "5 O (1 at 1.89, 3 at 1.94 and 1 at 1.95 Å) [CrO₅ square pyramid]", "P1, P2 and P3": "4 O at 1.50 to 1.57 Å", "O1, O3 and O6": "1 P at 1.50 to 1.53 Å and 1 Cr at 1.89 to 1.95 Å (P–O–Cr 139 to 158°)", "O2": "3 Cr (1 at 1.89 and 2 at 1.97 Å)", "O4 and O10": "1 P at 1.54 Å, 1 Mg at 2.03 to 2.19 Å and 1 Cr at 1.96 to 2.11 Å", "O5 and O7": "1 P at 1.53 to 1.57 Å and 2 Cr at 1.94 to 2.03 Å", "O8": "1 P at 1.54 Å, 1 Cr at 2.00 Å (P–O–Cr 126°) and 1 Mg at 2.28 Å", "O9": "1 P at 1.54 Å, 1 Cr at 1.94 Å (P–O–Cr 134°) and 1 Mg at 2.86 Å"}, "shortest_distances_of_other_pairs_Å": {"Mg–P": 2.85, "Cr–Cr": 3.11, "Mg–Cr": 3.72}, "lowest_mixture_of_other_formulas": [{"formula": "Mg3Cr4(PO4)6", "space_group": "P-1", "share_of_atoms": 0.617, "formation_energy_eV_per_atom": -2.644, "structure_is_from": "OQMD"}, {"formula": "CrPO4", "space_group": "Imma", "share_of_atoms": 0.3, "formation_energy_eV_per_atom": -2.47, "structure_is_from": "the Materials Project"}, {"formula": "Cr2O3", "space_group": "R-3c", "share_of_atoms": 0.083, "formation_energy_eV_per_atom": -2.375, "structure_is_from": "the Materials Project"}], "energy_above_that_mixture_meV_per_atom": 66}, "notes_on_the_results": {"notes": ["DFT reaches this structure both by itself and after a learned potential has taken the relaxation's first steps. No distortion of lower symmetry was looked for, except any that an order of spins or orbitals brings, so the crystal may be unstable against one.", "Through its 7 O, Mg shares edges with 2 P, and corners with 7 Cr and 3 P. Through its 6 O, Cr1 shares edges with 2 Cr, and corners with 2 Mg, 2 Cr (Cr–O–Cr 125°) and 4 P. Through its 6 O, Cr2 shares an edge with 1 P, and corners with 3 Mg, 3 Cr (Cr–O–Cr 124 to 125°) and 3 P. Through its 5 O, Cr3 shares corners with 2 Mg, 1 Cr (Cr–O–Cr 124°) and 5 P. Through its 4 O, P1 shares an edge with 1 Mg, and corners with 4 Cr. Through its 4 O, P2 shares an edge with 1 Cr, and corners with 3 Mg and 3 Cr. Through its 4 O, P3 shares an edge with 1 Mg, and corners with 5 Cr.", "The magnetic order is undecided, since the lowest states are too close to rank with confidence.", "The gap depends on the order: in r²SCAN+U and on the same k-points, another state, with opposed spins and no net moment, has a gap that is 0.42 eV wider.", "Occupations of the d shells' natural orbitals, out of 1 for each spin, with U = 1 eV on Cr: Cr1, majority 0.98 × 3, 0.33, 0.25 and minority 0.25, 0.20, 0.11, 0.07 × 2; Cr2, majority 0.98 × 2, 0.97, 0.30, 0.27 and minority 0.24, 0.21, 0.11, 0.09, 0.07; Cr3, majority 0.98 × 2, 0.97, 0.29, 0.24 and minority 0.23, 0.18, 0.10, 0.09, 0.08.", "The band gap is direct, at the zone-boundary point k = (0, 0, 0.5). Both edges of the gap belong to the majority spin. The conduction bands are as low at Γ, to within 0.01 eV. Here k is in the reciprocal axes of the conventional cell."]}, "run_times": {"relaxation_and_ground_state": ["The learned potential PET-OMat, first guess at the structure, which DFT may not use (40 atoms): 17 s on 4 vCPUs (AMD EPYC).", "r²SCAN+U single point, 46 runs (spin-polarised): from 9 s (40 atoms, 18 k-points, light settings) to 64 s (40 atoms, 80 k-points) on 16 vCPUs (AMD EPYC), summing to 14 min.", "r²SCAN+U single point (40 atoms, 18 k-points, light settings): 21 s on 4 vCPUs (AMD EPYC).", "r²SCAN+U relaxation, 2 runs (40 atoms, 18 k-points, spin-polarised): 27 s (7 steps) and 27 s (8 steps) on 16 vCPUs (AMD EPYC).", "r²SCAN+U single point with band energies, 2 runs (40 atoms, 80 k-points, spin-polarised): 82 s (bands at 21 k-points) and 2.4 min (bands at 76 k-points) on 16 vCPUs (AMD EPYC).", "Together these used 4.9 vCPU-hours."]}}